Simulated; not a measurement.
{"formula": "SrCaSbF2", "space_group": "I4mm", "property": "plasma frequency and Fermi velocity", "method": {"name": "r²SCAN", "program": "The DFT code and BoltzTraP2 26.3.1", "known_error": "In our tests on 28 metals, its plasma frequencies missed the measured ones by 13% in the median and were mostly too high, most of all in the magnets Fe and FeSn, at 1.7 and 2.6 times the measured."}, "notes": ["BoltzTraP2 interpolated the bands from 8846 irreducible k-points. The sums over the Fermi surface are at 300 K, without spin–orbit coupling. The plasma frequency is Drude's, unscreened. All electrons are taken to have one mean free path λ, which isn't calculated. Correlations that make electrons heavier are left out."], "caution": "Some of these results are doubtful; see the notes after them.", "values": {"plasma_frequency_eV": 4.49, "rms_fermi_velocity_1e5_m_per_s": 10.9, "resistivity_times_mean_free_path_1e-16_ohm_m2": 26.4, "lowest_plasma_frequency_eV": 0.19, "highest_plasma_frequency_eV": 5.5, "resistivity_times_mean_free_path_along_best_axis_1e-16_ohm_m2": 17.6, "resistivity_times_mean_free_path_along_worst_axis_1e-16_ohm_m2": null}, "structure": {"cell": {"a": 3.916, "c": 13.882}, "sites": [["Sr", "2a", 0, 0, 0], ["Ca", "2a", 0, 0, 0.3022], ["Sb", "2a", 0, 0, 0.6548], ["F", "4b", 0, 0.5, 0.3929]], "relaxed_in": "r²SCAN", "starting_structure": "a calculated one from the Alexandria database"}, "ground_state": {"method": "r²SCAN", "program": "dft", "energy_above_hull_meV_per_atom": 39, "magnetic_order": "none"}, "notes_on_the_results": {"notes": ["The plasma frequency is 5.50 eV in the ab plane and 0.19 along c, with a root mean square of 4.49. On their own k-mesh, these sums have 0.14 states per eV and atom at the Fermi level.", "The resistivity times λ is 17.6 × 10⁻¹⁶ Ω m² in the ab plane and 12000 along c, with a harmonic mean of 26.4. A product of over 999 isn't given as a value, since it is only rough, and the k-mesh's noise can make it far too low.", "A plasma frequency under 0.2 eV may be mostly the k-mesh's noise."]}, "run_times": {"this_property": ["r²SCAN single point with band energies, 7 runs (5 atoms, 400 k-points): from 16 s (bands at 87 k-points) to 31 s (bands at 320 k-points) on 4 vCPUs (Intel Xeon), summing to 3.0 min.", "r²SCAN single point with band energies, 5 runs (5 atoms, 400 k-points): from 9 s (bands at 1,183 k-points) to 84 s (bands at 4,423 k-points) on 16 vCPUs, summing to 3.2 min.", "BoltzTraP2, band interpolation and Boltzmann transport, 5 runs (5 atoms, 2 bands): from 6 s (87 irreducible k-points) to 76 s (3,159 irreducible k-points) on 4 vCPUs (AMD EPYC), summing to 1.8 min.", "BoltzTraP2, band interpolation and Boltzmann transport (5 atoms, 2 bands, 8,846 irreducible k-points): 6.0 min on 32 vCPUs (AMD EPYC).", "Together these used 4.4 vCPU-hours."]}}